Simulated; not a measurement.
{"formula": "Ra2SrSe3", "space_group": "P-3m1", "property": "point defect", "of": {"defect": "Sr on Ra's site"}, "method": {"name": "r²SCAN+rVV10 supercell at one k-point, searched from several starting structures in PBEsol, corrected for its size, and set against HSE06's band edges", "program": "VASP 6.6.1, with our DFT code for the band edges and the permittivity, and pydefect 0.10.1 for the correction", "known_error": "This sort of defect wasn't checked systematically, but donors' levels deeper than 0.1 eV were 0.4 eV from measured ones on average, and anion vacancies' 0.6 eV, and localised holes were up to 0.8 eV too deep; formation energies were 0.5 eV off for Schottky and Frenkel pairs, nearly all in halides, and a like calculation of neutral oxygen vacancies was 0.8 eV off."}, "notes": ["Charges from +2 to −2 were calculated, in a supercell of 54 atoms whose images lie 14.0 Å apart. There, at one mean-value k-point, away from Γ, VASP relaxed 16 defect structures with PBEsol, and then, with r²SCAN+rVV10, the best at each charge that the defect held. A relaxation stops, often at its first step in the second functional, once it is predicted to gain under 4 meV more in the first or 8 meV in the second, and that gain is counted. One that runs out of steps may have up to 50 meV left. The size correction (after Kumagai and Oba) uses a static permittivity of 11.4 to 11.6 by axis.", "The remaining notes are on the crystal's structure and ground state.", "Nearly all the compounds of Ra from which the hull is built are copies of like elements' compounds, so a missing competing phase is likelier than usual.", "The gap in r²SCAN+rVV10 is typically 20 to 30% too narrow, by our tests.", "With spin–orbit coupling a gap in r²SCAN+rVV10 is usually too narrow, so it needn't be nearer the real one than the gap without."], "caution": "Some of these results are doubtful; see the notes after them.", "structure": {"cell": {"a": 4.67, "c": 11.512}, "sites": [["Ra", "2d", "1/3", "2/3", 0.3243], ["Sr", "1a", 0, 0, 0], ["Se", "1b", 0, 0, 0.5], ["Se", "2d", "1/3", "2/3", 0.8514]], "relaxed_in": "r²SCAN+rVV10", "starting_structure": "a guess, made by putting other elements into another crystal's structure, with its cell estimated from like compounds, by learned potentials and a fit to DFT's volumes"}, "values": {"host_band_gap_eV": 2.96, "stable_charges": [1, 0], "transition_levels": [{"charges": "+1/0", "above_valence_band_eV": 0.06, "below_conduction_band_eV": 2.9}], "formation_energy_with_fermi_level_at_valence_band_top_eV": {"+2": 0.49, "+1": 0.08, "0": 0.14}, "formation_energy_with_fermi_level_in_mid_gap_eV": 0.14, "growth_for_these_energies": {"favours_the_defect": "most", "chemical_potentials_from_elements_at_0_K_eV": {"Sr": -0.27, "Ra": 0.0}, "in_equilibrium_with": ["the phases into which the crystal would decompose, in its place", "solid RaSe (structure by analogy)", "solid SrSe from the Materials Project"]}, "unpaired_electrons": {"+1": 1, "0": 0}}, "ground_state": {"method": "r²SCAN+rVV10", "program": "our DFT code", "energy_above_hull_meV_per_atom": 22, "magnetic_order": "none"}, "notes_on_the_results": {"notes": ["Aligned by the mean electrostatic potential, HSE06's valence-band top lies 0.33 eV below r²SCAN+rVV10's, and its conduction-band bottom 0.17 eV above r²SCAN+rVV10's, whose gap is 2.46 eV with the supercell's settings. These values leave out spin–orbit coupling, which narrows the ground state's gap by 0.14 eV. Unless it is said below, a deep level stays put while those edges move, so its depth changes by that edge's shift.", "At the level (+1/0) the hole is localised on a single Se (one with 5 Ra and 1 Sr neighbours), though it is at the point of spreading. Its energy is taken from the orbital that it empties, in the distorted cell with that orbital filled, since r²SCAN would spread it out, and moves with the valence-band top from r²SCAN to HSE06.", "At a charge of 0, it has 6 Se at 3.25 Å, where Ra had 6 Se at 3.37 Å. At a charge of +1 the defect has the localised hole. 61% of its orbital is on one Se. The Se's bond to Sr, of 3.24 Å, lengthens by 0.11 Å, and its 5 bonds to Ra, of 3.35 to 3.46 Å, lengthen by between 0.11 and 0.14 Å.", "At a charge of +2 it or the atoms near it can rearrange, but the best such structure that was found misses being stable by 0.41 eV where it comes nearest: it has 6 Se at 3.01 to 3.34 Å, where Ra had 6 Se at 3.37 Å, and lies 0.6 Å off the site, and 2 Se atoms have moved 1.1 Å towards the defect's site, and two Se have formed a bond of 2.44 Å.", "These energies put the crystal 22 meV per atom above its competing phases of other formulas, which is within the functional's error, so it is taken as level with them, which narrows the chemical potentials' range or fixes them.", "These further numbers aren't settled. The distortion that traps the hole costs 0.49 eV, so that its light would peak at 2.41 eV.", "The level (+1/0) lies so near the valence-band top that the charge +1 may not be stable. An electron that might trap itself beside it wasn't sought. Only the nearest neighbours are listed, so longer bonds may be left out. HSE06 often makes so wide a gap too narrow, by a few tenths of an eV or, in the widest, by over 2 eV, so levels may lie further from one edge or both than is given, and one just inside the true gap may be missed. The edges' error also passes into the formation energies of charged states, and of those with a shallow or localised carrier."]}, "run_times": {"this_property": ["Our DFT code, r²SCAN single point, 2 runs (6 atoms): 9 s (50 k-points) and 15 s (243 k-points) on 4 vCPUs (Intel Xeon).", "Our DFT code, r²SCAN single point with band energies, 3 runs (6 atoms): from 8 s (72 k-points, bands at 4 k-points) to 17 s (50 k-points, bands at 52 k-points) on 4 vCPUs (Intel Xeon), summing to 38 s.", "Our DFT code, HSE06 single point with band energies (6 atoms, 50 k-points, bands at 1 k-point): 1.7 min on 16 vCPUs (Intel Xeon).", "Our DFT code, r²SCAN DFPT Γ-point phonons, permittivity and Born charges with their ground state (6 atoms, 72 k-points, 72-point k-mesh for the field's response in a reduced basis, 400-point k-mesh for the sum of the electric susceptibility): 3.1 min on 16 vCPUs (Intel Xeon).", "pydefect, finite-size charge corrections, 15 runs: 2 to 3 s each on 4 vCPUs (AMD EPYC), summing to 43 s.", "Its runs, timed or not, include those on the perfect crystal, and any on an element, but not those behind its hull of competing phases."]}}